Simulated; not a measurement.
{"formula": "Sr2Ni3PdSn4", "space_group": "P-4m2", "property": "electric field gradients and quadrupole couplings", "method": {"name": "r²SCAN", "program": "our DFT code", "known_error": "In our tests on 74 crystals, 83 quadrupole couplings of various elements lay typically 10% from the measured ones, and within 25% four times in five, though small ones can be far off."}, "notes": ["The gradients are for atoms at rest. Vzz is the tensor's principal value of largest size. A coupling is the size of eQVzz/h, for the isotope's tabulated quadrupole moment Q (Stone, IAEA, INDC(NDS)-0833, 2021). A site's number counts its element's sites in the structure's order.", "Spin–orbit coupling is left out, which can move the gradients at and beside Sn. In our tests it moved some heavy elements' by next to nothing, and Bi's in Bi₂Se₃ by over half.", "The gradient at Pd is what is left of large parts that cancel. In our repeats of gradients over 0.3 × 10²¹ V/m² that passed our other checks, our DFT code's and VASP's sizes differed by over a quarter at 3 of 36 sites of Pd and 12 of 55 of Pt."], "caution": "Some of these results are doubtful; see the notes after them.", "values": {"sites": {"Sr": {"Vzz_1e21_V_per_m2": 0.88, "asymmetry": 0.08, "isotope": "87Sr", "quadrupole_coupling_size_MHz": 6.51, "highest_NQR_line_MHz": 1.08}, "Ni1": {"Vzz_1e21_V_per_m2": -0.2, "asymmetry": 0.0, "Vzz_axis": "along c", "isotope": "61Ni", "quadrupole_coupling_size_MHz": 0.787, "highest_NQR_line_MHz": 0.393}, "Ni2": {"Vzz_1e21_V_per_m2": -2.07, "asymmetry": 0.03, "Vzz_axis": "along c (towards a neighbouring Sn)", "isotope": "61Ni", "quadrupole_coupling_size_MHz": 8.1, "highest_NQR_line_MHz": 4.05}, "Pd": {"Vzz_1e21_V_per_m2": 4.73, "asymmetry": 0.0, "isotope": "105Pd", "quadrupole_coupling_size_MHz": 75.5, "highest_NQR_line_MHz": 22.7}, "Sn1": {"Vzz_1e21_V_per_m2": -12.1, "asymmetry": 0.0}, "Sn2": {"Vzz_1e21_V_per_m2": -12.2, "asymmetry": 0.0}, "Sn3": {"Vzz_1e21_V_per_m2": 1.63, "asymmetry": 0.22}}}, "structure": {"cell": {"a": 4.537, "c": 10.355}, "sites": [["Sr", "2g", 0, 0.5, 0.2453], ["Ni", "1a", 0, 0, 0], ["Ni", "2g", 0, 0.5, 0.6234], ["Pd", "1b", 0.5, 0.5, 0], ["Sn", "1c", 0.5, 0.5, 0.5], ["Sn", "1d", 0, 0, 0.5], ["Sn", "2g", 0, 0.5, 0.8724]], "relaxed_in": "r²SCAN", "starting_structure": "a calculated one from the Alexandria database"}, "ground_state": {"method": "r²SCAN", "program": "our DFT code", "energy_above_hull_meV_per_atom": 26, "magnetic_order": "none"}, "notes_on_the_results": {"notes": ["At Ni1, a coarser mesh of k-points changes the gradient by 23%.", "By Löwdin's projections, Ni1's d orbitals hold 8.94 electrons, and dxy + dx²−y² − (dxz + dyz)/2 − dz² is −0.06, with z along the axis of Vzz; Ni2's d orbitals hold 8.95 electrons, and dxy + dx²−y² − (dxz + dyz)/2 − dz² is −0.08, with z along the axis of Vzz. These counts move charge from anions to cations, so they compare only between sites with like neighbours, and to about 0.03 electron. A positive imbalance makes Vzz more positive, but uneven p orbitals, which aren't counted, often outweigh it.", "The gradient at Ni1 and Ni2 is less sure than the known error says. In our repeats of gradients over 0.3 × 10²¹ V/m² that passed our other checks, our DFT code's and VASP's sizes differed by over a quarter at 17 of 48 sites of Ni and 12 of 44 of Ir, against 4% of all others.", "At Sr, Pd, Sn1, Sn2 and Sn3, a coarser mesh of k-points may change the gradient by up to a quarter, or by 0.04 × 10²¹ V/m² where it is small."]}, "run_times": {"this_property": ["Our DFT code, r²SCAN single point with electric field gradients (10 atoms, 1,960 k-points): 38 s on 16 vCPUs (AMD EPYC).", "Our DFT code, r²SCAN single point with electric field gradients (10 atoms, 864 k-points): 75 s on 4 vCPUs (AMD EPYC).", "Our DFT code, r²SCAN single point (10 atoms, 432 k-points): 62 s on 4 vCPUs (AMD EPYC).", "Together these used 19 vCPU-minutes."]}}